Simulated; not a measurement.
{"material": "amorphous SiO₂/largely crystalline HfO₂ with an oxide layer of 75% Al and 25% Ca", "family": "dipole layers between amorphous silica and largely crystalline hafnia", "design": {"dopant": "Ca", "codopant": "Al", "share": 75}, "added_cations_1e14_per_cm2": {"Al": 5.44, "Ca": 1.81}, "method": "Learned potentials made this structure. NEP89 quenched the two films, and PET-MAD relaxed them, and then, with every mass set to 25 u, melted the middle of the stack at 5000 K, held it at 3200 K for 4.5 ps, cooled it to 1400 K in 9 ps and then to 100 K, and relaxed it. r²SCAN at 500 eV (PAW, Γ point, dipole correction) then relaxed it for up to 12 steps, towards 0.12 eV/Å. Atoms tagged 0 stayed where the potentials put them, and those tagged 2 moved as one body. The undoped stacks' and crystalline oxides' values were calculated beforehand in the DFT code, with the same PAW files. A threshold shift is the vacuum step of a blank, which is the same stack with a layer of HfO₂, less this stack's.", "check_against_measurements": "This method missed its check: for six elements, differences between mean shifts were 0.32 V off, where 0.25 was allowed and predicting no change gives 0.44. That supports a large change's direction, and not its size. The other quantities are unchecked. Measured with Al alone, in other stacks: +40 mV for each 10¹⁴/cm² (Suarez-Segovia et al., IEEE Electron Device Letters), and +0.12 V for 0.56 nm of its oxide (Zheng et al., IEEE Transactions on Electron Devices, 2022). No measured shift was compared for Ca.", "limits": "There is no silicon channel, gate metal or fixed charge, and the layer was put at the interface by hand. The potentials have no explicit long-range electrostatics. PET-MAD's energies favour large dipoles more than r²SCAN's do, so it probably exaggerates differences between layers. The slab's free faces can set its gap. The melt's height is fixed by an assumed volume for each oxide, which the added thickness mostly repeats.", "note": "This is one small glass. Its step scatters from glass to glass by 0.6 to 1.2 V, depending on the layer, so only the mean of many is a prediction. A state's shares are as the DFT code divides it among the atoms, and another division would give other shares.", "zero_of_the_shifts": "The blank only adds HfO₂ to HfO₂, which should shift nothing, yet its vacuum step lies 0.26 ± 0.05 V from that of the stack with no layer, for an unknown cause. So the zero of these shifts is unsure by about that much, and those from the blank were mostly more negative than the measured ones. This layer's mean shift is negative from the blank and positive from the stack with no layer, so the calculation doesn't show which way it moves a threshold.", "threshold_shift_of_all_cells_V": {"mean": -0.211, "standard_error": 0.076, "cells": 126, "mean_from_the_stack_with_no_layer": 0.06}, "r2SCAN": {"vacuum_step_hafnia_less_silica_eV": -2.072, "slab_gap_eV": 3.487, "highest_filled_state_shares": {"O": 0.95, "Si": 0.02, "Hf": 0.02, "Al": 0.0, "Ca": 0.0}, "lowest_empty_state_shares": {"O": 0.4, "Si": 0.0, "Hf": 0.6, "Al": 0.0, "Ca": 0.0}, "threshold_shift_V": 1.065, "largest_force_left_eV_per_angstrom": 0.103, "dopants": {"Al": {"effective_coordination_number": 4.45, "oxygen_bond_angstrom": 1.825, "share_of_its_oxygens_on_Si": 0.26, "share_of_its_oxygens_on_Hf": 0.78}, "Ca": {"effective_coordination_number": 4.06, "oxygen_bond_angstrom": 2.339, "share_of_its_oxygens_on_Si": 0.22, "share_of_its_oxygens_on_Hf": 0.89}}, "Si_O_Si_bridges": 43, "oxygens_on_one_Si": 10, "O_O_bonds": 0}, "structure_from_the_learned_potentials": {"cell_angstrom": [10.5, 10.5, 28.0], "elements": "O Si O Si O O O O O O Si O Si O O O O Si O Si O O O Si O O Si O O O O Si Si Si O O Si O Si O O O O O O O Si Si Si O Si O Si Si O Si O O O O Si O Si Si O O O O O O Si O O Hf O O Hf Hf Hf Hf O Hf O O Hf O Hf Hf Hf Hf O Hf O O O Hf O O Hf Hf O O O O O O O O O O O Hf Hf O O O O O Hf O Hf Hf O Hf Hf O O O Hf O O O O O O O Hf O O O O O O O Al O O Al Al Al O Ca O O O Al O Ca O O O Al O", "tags": "0111001110100100101001000110011000001110001100011101000001111011111110112112122221121222211112211221122221221212112122212112111222211211111212111111111111111111111", "positions_angstrom": [[3.092, 1.121, 7.46], [0.511, 9.063, 14.293], [5.488, 5.92, 9.474], [5.894, 9.093, 10.72], [2.183, 6.984, 5.669], [3.866, 6.94, 7.71], [1.491, 2.069, 9.585], [0.051, 7.768, 10.263], [2.721, 0.867, 11.615], [9.058, 6.115, 8.378], [2.854, 9.915, 10.681], [5.565, 9.463, 7.302], [1.804, 0.98, 8.426], [0.061, 5.264, 10.152], [3.583, 2.873, 5.646], [0.832, 9.074, 6.308], [8.653, 10.373, 12.621], [8.568, 6.41, 6.868], [2.073, 10.135, 9.298], [7.041, 9.083, 7.864], [3.903, 4.361, 7.943], [1.083, 8.063, 15.439], [1.005, 6.893, 7.981], [4.42, 4.039, 6.429], [9.868, 6.897, 5.979], [5.965, 7.64, 11.428], [8.216, 9.97, 14.15], [9.535, 0.22, 5.3], [8.294, 2.97, 7.929], [0.436, 2.139, 12.227], [4.362, 9.49, 10.366], [8.001, 0.454, 5.832], [0.483, 0.132, 6.034], [3.167, 1.306, 5.855], [6.786, 10.088, 5.094], [8.024, 4.979, 6.245], [2.621, 5.254, 11.6], [8.037, 6.128, 10.709], [9.211, 5.009, 11.103], [7.524, 7.674, 7.11], [7.779, 2.079, 5.654], [0.487, 0.898, 7.481], [6.898, 8.956, 9.443], [6.129, 5.023, 11.927], [7.997, 10.326, 7.362], [5.934, 3.531, 6.636], [3.774, 6.914, 6.065], [7.85, 2.671, 9.55], [1.648, 2.235, 11.195], [2.151, 8.769, 11.534], [7.532, 3.424, 6.578], [1.487, 6.302, 12.058], [3.947, 5.738, 8.816], [5.308, 9.598, 5.705], [4.627, 8.132, 5.354], [0.841, 7.464, 6.457], [4.285, 0.281, 5.288], [6.312, 2.917, 10.061], [6.368, 10.368, 11.578], [0.063, 8.203, 12.971], [7.705, 0.801, 11.67], [4.343, 5.45, 5.601], [10.43, 6.534, 9.171], [6.404, 6.156, 10.83], [8.756, 3.596, 10.492], [9.536, 5.018, 12.655], [2.36, 3.663, 11.349], [2.994, 5.812, 10.098], [8.226, 1.161, 10.161], [1.712, 0.873, 5.223], [0.895, 7.741, 11.664], [6.96, 8.964, 14.473], [3.787, 3.049, 20.899], [8.76, 10.023, 18.696], [5.28, 3.103, 13.485], [8.988, 8.295, 22.853], [1.437, 8.106, 17.37], [10.285, 3.044, 22.482], [2.373, 8.297, 21.381], [5.037, 3.045, 22.483], [6.508, 10.045, 21.091], [0.264, 2.894, 14.153], [9.57, 9.534, 14.911], [9.037, 6.544, 20.896], [1.281, 1.479, 17.411], [8.987, 1.297, 22.853], [10.284, 6.544, 22.481], [10.286, 10.044, 22.482], [7.622, 1.295, 21.378], [1.893, 4.772, 16.812], [2.204, 10.09, 17.379], [3.906, 2.964, 18.817], [5.862, 1.77, 16.238], [9.037, 10.044, 20.896], [3.739, 8.298, 22.857], [6.944, 2.819, 14.751], [2.577, 1.307, 19.286], [3.738, 4.801, 22.858], [2.372, 4.798, 21.382], [4.052, 6.696, 18.816], [6.56, 4.702, 15.57], [0.929, 4.795, 22.904], [3.738, 1.298, 22.856], [8.988, 4.796, 22.854], [1.26, 6.547, 21.093], [10.104, 1.037, 18.462], [9.038, 3.045, 20.895], [6.181, 8.294, 22.902], [0.438, 3.474, 17.962], [6.51, 3.044, 21.093], [4.891, 9.201, 16.978], [5.036, 10.044, 22.483], [5.77, 10.329, 15.512], [7.695, 1.392, 19.194], [6.18, 1.294, 22.904], [8.348, 6.113, 17.008], [1.259, 3.045, 21.094], [1.259, 10.047, 21.093], [7.623, 4.795, 21.378], [7.888, 3.13, 17.266], [2.372, 1.296, 21.382], [9.257, 6.612, 18.644], [7.796, 8.134, 19.22], [7.622, 8.295, 21.378], [3.85, 10.039, 18.714], [3.025, 4.852, 19.114], [2.768, 2.881, 17.187], [3.787, 10.046, 20.898], [5.036, 6.544, 22.482], [6.508, 6.544, 21.091], [3.788, 6.548, 20.898], [8.19, 4.829, 19.221], [5.676, 3.76, 18.248], [0.93, 8.295, 22.906], [10.148, 8.595, 18.252], [5.059, 1.198, 18.656], [9.203, 2.985, 18.745], [5.818, 6.545, 17.667], [0.587, 6.227, 17.85], [0.93, 1.294, 22.906], [3.006, 6.694, 17.078], [6.18, 4.794, 22.904], [2.598, 8.221, 19.201], [7.332, 9.745, 17.355], [2.857, 0.762, 13.602], [3.502, 4.678, 15.505], [1.525, 10.229, 13.944], [6.964, 4.898, 17.348], [6.329, 8.351, 18.006], [6.122, 3.309, 11.813], [8.86, 3.292, 14.568], [9.117, 5.587, 14.748], [2.533, 2.473, 13.924], [4.33, 0.128, 14.259], [0.496, 1.658, 15.657], [6.475, 2.089, 17.902], [3.599, 5.198, 12.873], [4.89, 6.329, 15.378], [7.318, 2.165, 12.494], [0.73, 4.577, 15.219], [5.112, 8.443, 19.306], [3.698, 3.808, 13.976], [7.566, 0.802, 14.827]]}, "structure_after_r2SCAN": {"cell_angstrom": [10.5, 10.5, 28.0], "elements": "O Si O Si O O O O O O Si O Si O O O O Si O Si O O O Si O O Si O O O O Si Si Si O O Si O Si O O O O O O O Si Si Si O Si O Si Si O Si O O O O Si O Si Si O O O O O O Si O O Hf O O Hf Hf Hf Hf O Hf O O Hf O Hf Hf Hf Hf O Hf O O O Hf O O Hf Hf O O O O O O O O O O O Hf Hf O O O O O Hf O Hf Hf O Hf Hf O O O Hf O O O O O O O Hf O O O O O O O Al O O Al Al Al O Ca O O O Al O Ca O O O Al O", "tags": "0111001110100100101001000110011000001110001100011101000001111011111110112112122221121222211112211221122221221212112122212112111222211211111212111111111111111111111", "positions_angstrom": [[3.092, 1.121, 7.46], [0.37, 8.976, 14.122], [5.503, 5.899, 9.451], [5.87, 9.038, 10.693], [2.183, 6.984, 5.669], [3.866, 6.94, 7.71], [1.582, 2.144, 9.506], [0.018, 7.743, 10.194], [2.67, 0.836, 11.528], [9.058, 6.115, 8.378], [2.833, 9.877, 10.626], [5.565, 9.463, 7.302], [1.804, 0.98, 8.426], [0.079, 5.209, 10.085], [3.583, 2.873, 5.646], [0.832, 9.074, 6.308], [8.662, 10.377, 12.508], [8.568, 6.41, 6.868], [2.03, 10.115, 9.266], [7.041, 9.083, 7.864], [3.903, 4.361, 7.943], [0.916, 7.854, 15.149], [1.005, 6.893, 7.981], [4.42, 4.039, 6.429], [9.868, 6.897, 5.979], [5.962, 7.585, 11.406], [8.147, 9.916, 13.994], [9.535, 0.22, 5.3], [8.294, 2.97, 7.929], [0.332, 2.086, 11.987], [4.336, 9.427, 10.323], [8.001, 0.454, 5.832], [0.483, 0.132, 6.034], [3.167, 1.306, 5.855], [6.786, 10.088, 5.094], [8.024, 4.979, 6.245], [2.605, 5.262, 11.591], [8.066, 6.066, 10.771], [9.242, 4.91, 11.028], [7.524, 7.674, 7.11], [7.779, 2.079, 5.654], [0.487, 0.898, 7.481], [6.895, 8.913, 9.438], [6.098, 4.947, 11.867], [7.997, 10.326, 7.362], [5.934, 3.531, 6.636], [3.774, 6.914, 6.065], [7.805, 2.622, 9.486], [1.647, 2.232, 11.117], [2.129, 8.732, 11.48], [7.532, 3.424, 6.578], [1.457, 6.303, 12.029], [3.947, 5.738, 8.816], [5.308, 9.598, 5.705], [4.627, 8.132, 5.354], [0.841, 7.464, 6.457], [4.285, 0.281, 5.288], [6.255, 2.867, 9.944], [6.333, 10.322, 11.538], [-0.104, 8.187, 12.778], [7.667, 0.758, 11.57], [4.343, 5.45, 5.601], [10.433, 6.502, 9.135], [6.418, 6.108, 10.81], [8.71, 3.539, 10.428], [9.691, 4.782, 12.549], [2.355, 3.661, 11.374], [3.003, 5.811, 10.102], [8.168, 1.107, 10.06], [1.712, 0.873, 5.223], [0.86, 7.726, 11.577], [6.895, 8.888, 14.188], [3.575, 2.874, 20.514], [8.543, 9.866, 18.318], [5.107, 2.945, 13.24], [8.776, 8.12, 22.469], [1.223, 7.95, 17.075], [10.073, 2.869, 22.097], [2.161, 8.121, 20.996], [4.825, 2.87, 22.099], [6.296, 9.87, 20.707], [0.04, 2.954, 13.835], [9.462, 9.445, 14.807], [8.825, 6.368, 20.511], [1.033, 1.312, 16.997], [8.776, 1.122, 22.469], [10.072, 6.369, 22.097], [10.074, 9.868, 22.098], [7.41, 1.119, 20.993], [1.703, 4.628, 16.563], [1.968, 9.926, 17.018], [3.671, 2.779, 18.438], [5.605, 1.617, 15.935], [8.825, 9.868, 20.512], [3.527, 8.122, 22.472], [6.802, 2.729, 14.557], [2.351, 1.131, 18.917], [3.526, 4.626, 22.473], [2.16, 4.622, 20.997], [3.852, 6.531, 18.447], [6.31, 4.606, 15.273], [0.717, 4.62, 22.519], [3.526, 1.123, 22.472], [8.776, 4.621, 22.47], [1.048, 6.371, 20.708], [9.857, 0.88, 18.057], [8.826, 2.87, 20.511], [5.969, 8.119, 22.517], [0.212, 3.32, 17.646], [6.298, 2.869, 20.708], [4.675, 9.046, 16.63], [4.824, 9.869, 22.098], [5.632, 10.186, 15.222], [7.465, 1.232, 18.821], [5.968, 1.119, 22.52], [8.138, 5.972, 16.676], [1.047, 2.87, 20.71], [1.047, 9.872, 20.709], [7.411, 4.619, 20.994], [7.631, 2.966, 16.881], [2.16, 1.121, 20.998], [9.039, 6.468, 18.302], [7.566, 7.973, 18.858], [7.41, 8.12, 20.994], [3.632, 9.882, 18.337], [2.793, 4.68, 18.731], [2.522, 2.676, 16.835], [3.575, 9.871, 20.514], [4.824, 6.369, 22.097], [6.296, 6.369, 20.707], [3.576, 6.372, 20.513], [7.936, 4.661, 18.84], [5.449, 3.608, 17.928], [0.718, 8.12, 22.521], [9.914, 8.432, 17.907], [4.842, 1.034, 18.336], [8.97, 2.817, 18.353], [5.618, 6.394, 17.338], [0.377, 6.077, 17.581], [0.718, 1.119, 22.521], [2.786, 6.568, 16.75], [5.968, 4.618, 22.519], [2.394, 8.065, 18.854], [7.098, 9.577, 17.007], [2.709, 0.68, 13.46], [3.37, 4.489, 15.361], [1.407, 10.128, 13.831], [6.724, 4.776, 17.032], [6.105, 8.191, 17.655], [6.027, 3.237, 11.674], [8.672, 3.306, 14.38], [8.965, 5.59, 14.517], [2.367, 2.382, 13.758], [4.203, -0.017, 13.963], [0.216, 1.617, 15.295], [6.235, 1.939, 17.577], [3.575, 5.211, 12.878], [4.628, 6.193, 14.946], [7.252, 2.126, 12.369], [0.57, 4.556, 14.97], [4.891, 8.284, 18.949], [3.578, 3.657, 13.823], [7.47, 0.721, 14.679]]}, "run_times": ["melt and quench of 2 cells with the learned potential PET-MAD, 64 runs (163 atoms): 1,989 to 5,285 s each on 4 vCPUs (AMD EPYC, Intel Xeon).", "r²SCAN relaxation, 127 runs (163 atoms): 100 to 832 s each on 16 vCPUs (AMD EPYC, Intel Xeon).", "HSE06 single point, 4 runs (163 atoms): 403 to 799 s each on 16 vCPUs (AMD EPYC, Intel Xeon)."]}